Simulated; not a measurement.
{"formula": "Pd7Pt4Cu", "space_group": "P-3m1", "property": "magnetocrystalline anisotropy and orbital moments", "method": {"name": "r²SCAN with spin–orbit coupling, in the projected form, by second variation, summed by tetrahedra", "program": "dft", "known_error": "On 20 ferromagnetic metals in our tests, given their measured structures and orders, it had the measured easy direction for 16 and the anisotropy constant within a factor of two for 10, but another order can reverse its sign. r²SCAN has no unique form for spins that can tilt. On 60 random magnets with small cells, in the DFT code but with smearing, older PAW data and coarser k-meshes, the spin–orbit part in its multicollinear form, which we trust less, differed from the projected form's by a median of 21%, and had the other sign for 6. In the projected form, second variation came within 10% of self-consistent runs for 56 of the 58 of those that had both."}, "notes": ["With so heavy an element, second variation can be a third off a self-consistent result.", "The anisotropy is for 0 K, and includes the dipolar energy. We haven't tested the orbital moments against measurements.", "An element's sites are numbered as they come in the structure."], "caution": "Some of these results are doubtful; see the notes after them.", "values": {"anisotropy_constant_MJ_per_m3": 0.065, "anisotropy_energy_meV_per_magnetic_atom": 0.008, "easy_axis": "c", "direction_is_clear_of_the_k_point_error": false, "spin_magnetisation_T": 0.19, "orbital_moments_μB": {"spins along c": {"Pd1": 0.029, "Pd2": 0.038, "Pd3": 0.038, "Pd4": 0.016, "Pt1": 0.044, "Pt2": 0.065, "Cu": 0.001}, "spins along a": {"Pd1": -0.011, "Pd2": 0.022, "Pd3": 0.02, "Pd4": 0.0, "Pt1": 0.081, "Pt2": 0.113, "Cu": 0.003}}}, "structure": {"cell": {"a": 2.753, "c": 27.053}, "sites": [["Pd", "1a", 0, 0, 0], ["Pd", "2c", 0, 0, 0.2531], ["Pd", "2d", "1/3", "2/3", 0.1696], ["Pd", "2d", "1/3", "2/3", 0.4239], ["Pt", "2d", "1/3", "2/3", 0.6618], ["Pt", "2d", "1/3", "2/3", 0.9153], ["Cu", "1b", 0, 0, 0.5]], "relaxed_in": "r²SCAN", "starting_structure": "a calculated one from the Alexandria database"}, "ground_state": {"method": "r²SCAN", "program": "dft", "energy_above_hull_meV_per_atom": 23, "magnetic_order": "ferromagnetic", "kind_of_order_is_decided_in_this_method": false}, "notes_on_the_results": {"notes": ["Spin–orbit coupling is added to the collinear state by second variation. In r²SCAN the spin moments within atomic spheres are Pd1 0.37, Pd2 0.34, Pd3 0.36, Pd4 0.13, Pt1 0.19, Pt2 0.31 μB. The magnetic atoms are taken to be those of Pd1, Pd2, Pd3, Pt1 and Pt2.", "The easy axis comes out as c. Spins at right angles to it, along a, cost 0.0080 meV per magnetic atom more, so K = 0.065 MJ/m³, to within about 0.130 from the k-points and how they are summed. K is too near its error, so which direction is easier isn't settled.", "In meV per magnetic atom, the energy along a less that along c is made of +0.040 from spin–orbit coupling in second variation with smearing, −0.032 from removing the smearing and +0.000 from the dipolar fields between the atoms (without a sample's shape). Half the change in each element's spin–orbit energy is Pd −0.010, Pt −0.095, Cu −0.003. That splits what two elements cause together equally between them, and would add up to the first part if second order were exact. Here the shares add up to −0.108, which is far from it, so they are at best a rough guide to which element causes the anisotropy.", "Orbital moments are means over a site's atoms, projected on orthogonalised (Löwdin) atomic orbitals, in second variation, and positive where parallel to the atom's spin.", "The anisotropy field 2|K|/M would be 0.85 T and the hardness 1.49, but no field, magnetic hardness or energy product is given as a value, since K's sign isn't settled.", "The dipolar part is summed over the spin density of the run without spin–orbit coupling. It leaves out each atom's field on itself, taking an atom to be all the points that lie nearest to it.", "In its projected form, r²SCAN sees the spin density only along the direction that is being tested, so a tilt of the spins away from that direction has no exchange field.", "By the DFT code's own check, second variation's spin–orbit part may be off even in sign, through terms of higher order in the coupling or too coarse a k-mesh.", "The finest k-mesh has 6,075 points. The directions' energies are summed on it by tetrahedra, which have no smearing but converge more slowly with the k-mesh. The density, the spin and orbital moments and the elements' shares have a Gaussian smearing of 0.1 eV. The PAW data and the cutoff, of 627 eV, are the defaults of the DFT code.", "The remaining notes are on the crystal's structure and ground state.", "The magnetic order is undecided, since the lowest states are too close to rank with confidence. DFT often gives a metal weak moments that the real one lacks, so this one's may not be real.", "Spin–orbit coupling takes the ground state's largest spin moment from 0.33 to 0.21 μB."]}, "run_times": {"this_property": ["r²SCAN single point (12 atoms, 225 k-points, spin-polarised): 89 s on 4 vCPUs (Intel Xeon).", "NumPy and SciPy, dipolar sum over the spin density: 16 s on 4 vCPUs (Intel Xeon).", "r²SCAN single point with force-theorem magnetic anisotropy, continued from the converged state, 2 runs (12 atoms, 225 k-points, spin-polarised): 11 min (1,800-point k-mesh for the non-self-consistent bands) and 23 min (6,075-point k-mesh for the non-self-consistent bands) on 4 vCPUs (Intel Xeon).", "Together these used 2.4 vCPU-hours."]}}